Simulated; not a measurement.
{"formula": "LiYF4", "space_group": "I4_1/a", "property": "phonon spectrum", "method": {"name": "harmonic phonons by finite displacements in r²SCAN", "program": "The DFT code for the forces and phonopy 4.13 for the interpolation, with our own scripts for the force constants and sums", "known_error": "In our tests of r²SCAN on insulators without moments, the highest optical frequency at Γ, without any longitudinal shift, was typically 1.3% from the measured one (91 crystals) and the entropy at 298 K 1.2% (62), with nine in ten within about 6 and 4%, but one soft polar mode was 30% too low."}, "notes": ["The force constants are from frozen waves at 4 distinct wavevectors, on a superlattice that is at least 10 Å across.", "The LO–TO splitting is from Born charges and ε∞ found by perturbation theory with r²SCAN.", "The optical frequencies at Γ are without the shift of the longitudinal modes.", "The sums over the modes are given whether or not the crystal survives to each temperature, and leave out anharmonicity and thermal expansion.", "An instability between the calculated wavevectors could be missed, as could a weak one to a uniform strain.", "The Debye temperature is that of a Debye spectrum with the same mean frequency, and can lie far from the usual one, which rests on the sound waves.", "The dispersion's lines are in the reciprocal axes of the conventional cell, and run from Γ up to the wave that doubles the primitive cell. A point with * is interpolated, which is least sure for the lowest branches, and can make a real mode imaginary. At ζ = 0 the longitudinal modes have their shift for that direction.", "Wavevectors q are in the reciprocal axes of the conventional cell.", "The remaining notes are on the crystal's structure and ground state.", "The gap of a halide in r²SCAN is typically 25 to 35% too narrow, by our tests."], "caution": "The crystal's structure or ground state is in some doubt; see the notes after the results.", "structure": {"origin_choice": 2, "cell": {"a": 5.158, "c": 10.73}, "sites": [["Li", "4a", 0, 0.25, 0.125], ["Y", "4b", 0, 0.25, 0.625], ["F", "16f", 0.1638, 0.0305, 0.794]], "relaxed_in": "r²SCAN", "starting_structure": "a calculated one from the Materials Project"}, "values": {"has_imaginary_modes": false, "highest_frequency_cm-1": 587, "optical_frequencies_at_gamma_cm-1": [142, 142, 151, 151, 151, 176, 198, 198, 201, 237, 243, 253, 262, 293, 293, 323, 323, 327, 327, 329, 359, 364, 370, 372, 372, 377, 429, 436, 448, 450, 450, 473, 473], "highest_longitudinal_frequency_at_gamma_cm-1": 587, "frequencies_at_zone_boundary_cm-1": {"q = (1/2, 0, 1/2)": [65, 83, 102, 130, 138, 158, 173, 174, 179, 190, 203, 218, 224, 232, 268, 281, 282, 293, 307, 313, 330, 338, 343, 347, 353, 363, 377, 385, 395, 421, 430, 449, 458, 464, 499, 565], "q = (0, 0, 1)": [75, 75, 102, 102, 142, 142, 171, 171, 182, 182, 189, 189, 240, 240, 260, 260, 281, 281, 317, 317, 320, 320, 349, 349, 373, 373, 381, 381, 422, 422, 454, 454, 478, 478, 515, 515], "q = (1/2, 1/2, 0)": [86, 86, 116, 116, 140, 140, 163, 163, 183, 183, 211, 211, 221, 221, 269, 269, 303, 303, 313, 313, 324, 324, 360, 360, 371, 371, 385, 385, 401, 401, 425, 425, 480, 480, 507, 507]}, "dispersion_cm-1": {"(ζ, 0, 0)": {"ζ = 0": [0, 0, 0, 142, 151, 151, 151, 169, 176, 198, 198, 201, 237, 243, 253, 262, 293, 305, 323, 323, 327, 329, 359, 364, 370, 372, 372, 377, 377, 429, 436, 448, 450, 473, 473, 587], "ζ = 1/2*": [66, 80, 114, 123, 130, 146, 172, 179, 188, 191, 203, 220, 230, 231, 263, 268, 292, 294, 303, 316, 331, 336, 345, 353, 353, 363, 363, 392, 396, 422, 429, 450, 458, 463, 498, 566], "ζ = 1": [75, 75, 102, 102, 142, 142, 171, 171, 182, 182, 189, 189, 240, 240, 260, 260, 281, 281, 317, 317, 320, 320, 349, 349, 373, 373, 381, 381, 422, 422, 454, 454, 478, 478, 515, 515]}, "(ζ, ζ, 0)": {"ζ = 0": [0, 0, 0, 142, 151, 151, 151, 169, 176, 198, 198, 201, 237, 243, 253, 262, 293, 305, 323, 323, 327, 329, 359, 364, 370, 372, 372, 377, 377, 429, 436, 448, 450, 473, 473, 587], "ζ = 1/4*": [62, 63, 93, 140, 144, 146, 157, 165, 189, 196, 198, 214, 223, 224, 270, 274, 295, 297, 313, 316, 325, 336, 341, 353, 353, 362, 376, 391, 410, 416, 431, 440, 466, 467, 480, 568], "ζ = 1/2": [86, 86, 116, 116, 140, 140, 163, 163, 183, 183, 211, 211, 221, 221, 269, 269, 303, 303, 313, 313, 324, 324, 360, 360, 371, 371, 385, 385, 401, 401, 425, 425, 480, 480, 507, 507]}, "(0, 0, ζ)": {"ζ = 0": [0, 0, 0, 142, 142, 151, 151, 151, 176, 198, 198, 219, 237, 243, 262, 284, 293, 293, 323, 323, 327, 327, 329, 359, 370, 372, 372, 377, 429, 436, 448, 450, 450, 473, 473, 547], "ζ = 1/2*": [51, 51, 102, 114, 114, 163, 167, 167, 177, 177, 178, 228, 228, 238, 267, 283, 289, 289, 296, 317, 317, 343, 343, 348, 371, 371, 372, 400, 406, 429, 453, 453, 475, 475, 481, 538], "ζ = 1": [75, 75, 102, 102, 142, 142, 171, 171, 182, 182, 189, 189, 240, 240, 260, 260, 281, 281, 317, 317, 320, 320, 349, 349, 373, 373, 381, 381, 422, 422, 454, 454, 478, 478, 515, 515]}}, "density_of_states": {"bin_width_cm-1": 40, "percent_of_modes": [0, 3, 6, 8, 11, 10, 5, 10, 14, 11, 7, 8, 3, 2, 1]}, "mean_frequency_cm-1": 292, "mean_frequency_by_element_cm-1": {"Li": 403, "Y": 201, "F": 287}, "debye_temperature_of_the_mean_frequency_K": 560, "widest_gap_cm-1": 10, "branch_groups": [{"branches": 14, "range_cm-1": [0, 243], "kinetic_energy_percent": {"F": 65, "Y": 31}}, {"branches": 22, "range_cm-1": [253, 587], "kinetic_energy_percent": {"F": 67, "Li": 25}}], "zero_point_energy_meV_per_atom": 54.3, "vibrational_free_energy_meV_per_atom": {"50 K": 54, "100 K": 53, "200 K": 43, "298 K": 25, "600 K": -70, "1000 K": -252}, "vibrational_entropy_J_per_K_mol_atoms": {"50 K": 1.2, "100 K": 4.9, "200 K": 13.9, "298 K": 21.6, "600 K": 37.4, "1000 K": 49.7}, "isochoric_heat_capacity_J_per_K_mol_atoms": {"50 K": 2.8, "100 K": 8.7, "200 K": 17.2, "298 K": 20.8, "600 K": 23.8, "1000 K": 24.5}, "isochoric_specific_heat_at_298_K_J_per_g_K": 0.727, "mean_on_site_force_constant_N_per_m": {"Li": 71, "Y": 277, "F": 106}, "rms_displacement_along_one_axis_at_298_K_Å": {"Li": 0.113, "Y": 0.077, "F": 0.105}, "rms_displacement_along_one_axis_at_0_K_Å": {"Li": 0.083, "Y": 0.036, "F": 0.062}, "rms_displacement_by_axis_at_298_K_Å": {"Li": {"c": 0.127, "perpendicular to c": 0.105}, "Y": {"c": 0.069, "perpendicular to c": 0.08}, "F": {"c": 0.102, "perpendicular to c": 0.107}}}, "measured": ["Measured: heat capacity 136 J/(mol K) (scheelite).", "Measured: heat capacity 136 J/(mol K), or 22.6 J/(K·mol of atoms) (tetragonal, single crystal, 300 K).", "Measured: highest zone-centre phonon 447 cm⁻¹ (Raman)."], "ground_state": {"method": "r²SCAN", "program": "dft", "energy_above_hull_meV_per_atom": 0, "magnetic_order": "none"}, "notes_on_the_results": {"notes": ["The zone's boundary is listed only where a wave doubles the cell. The softest mode there has 49% of its kinetic energy on Y and 48% on F, and moves the atoms mostly perpendicular to c. F moves furthest.", "The remaining notes are on the crystal's structure and ground state.", "The crystal's relaxation began in space group C2/c with 12 atoms in the primitive cell, and ended within 0.03 Å of the higher symmetry of space group I4_1/a.", "Learned potentials relaxed some other structures of this formula and put them higher, and DFT didn't calculate them, so one may still be lower."]}, "run_times": {"this_property": ["r²SCAN single point, 13 runs (12 atoms, 128 k-points): 7 to 18 s each on 4 vCPUs (AMD EPYC), summing to 3.2 min.", "r²SCAN single point, 32 runs (24 atoms, 64 k-points): 7 to 12 s each on 16 vCPUs (AMD EPYC), summing to 5.3 min.", "r²SCAN DFPT permittivity and Born charges with their ground state (12 atoms, 75 k-points, further k-points of its own for the field's response): 8 s on 16 vCPUs (AMD EPYC).", "phonopy, phonon spectrum and thermal properties from given force constants (12 atoms): 7 s on 4 vCPUs (AMD EPYC).", "phonopy, phonon density of states from given force constants (12 atoms): 4 s on 4 vCPUs (AMD EPYC).", "phonopy, phonon dispersion from given force constants (12 atoms): 2 s on 4 vCPUs (AMD EPYC).", "Together these used 1.7 vCPU-hours."]}}